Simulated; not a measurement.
{"formula": "CsGa3S5", "space_group": "P2_1/c", "property": "effective masses", "method": {"name": "r²SCAN+rVV10 without spin–orbit coupling or phonons, as the bare bands' conductivity masses, averaged over each edge's carriers at 300 K", "program": "The DFT code and BoltzTraP2 26.3.1", "known_error": "We have no test on bands as narrow as its holes', whose masses depend strongly on the functional, and whose real carriers often hop as small polarons, while in our tests the electrons' masses of 12 semiconductors were 8% off HSE06's."}, "notes": ["A carrier's mass is the harmonic mean over directions.", "The distance to the next band is the least at one k-point, among the states within 0.1 eV of the edge.", "Values are capped at 50 mₑ. A heavier mass is only rough, and the interpolation's noise can make it far too light.", "Coordinates of k are in the reciprocal axes of the conventional cell.", "The remaining notes are on the crystal's structure and ground state.", "The gap in r²SCAN+rVV10 is typically 20 to 30% too narrow, by our tests."], "values": {"electron_mass_mₑ": 0.41, "electron_masses_by_direction_mₑ": {"at 9° from the normal to the bc plane": 0.35, "along b": 0.38, "at 9° from c": 0.55}, "electron_density_of_states_mass_mₑ": 0.39, "effective_density_of_conduction_states_at_300_K_per_cm3": 6e+18, "conduction_bottom_at": "Γ", "distance_to_the_next_conduction_band_eV": 0.19, "hole_mass_mₑ": 3.6, "hole_masses_by_direction_mₑ": {"along c": 1.7, "along b": 4.5, "normal to the bc plane": "over 50"}, "hole_density_of_states_mass_mₑ": 4.1, "effective_density_of_valence_states_at_300_K_per_cm3": 2.1e+20, "valence_top_at": "zone-boundary point k = (0.5, 0, 0)", "distance_to_the_next_valence_band_eV": 0.0}, "structure": {"cell": {"a": 10.623, "b": 12.724, "c": 6.922, "beta": 91.06}, "sites": [["Cs", "4e", 0.1399, 0.0796, 0.3677], ["Ga", "4e", 0.1646, 0.7001, 0.4846], ["Ga", "4e", 0.3687, 0.038, 0.897], ["Ga", "4e", 0.4843, 0.724, 0.262], ["S", "4e", 0.0588, 0.6996, 0.7653], ["S", "4e", 0.1786, 0.534, 0.3713], ["S", "4e", 0.3344, 0.1908, 0.7479], ["S", "4e", 0.3572, 0.7089, 0.9936], ["S", "4e", 0.4543, 0.0505, 0.2118]], "relaxed_in": "r²SCAN+rVV10", "starting_structure": "a calculated one from the Materials Project"}, "ground_state": {"method": "r²SCAN+rVV10", "program": "dft", "energy_above_hull_meV_per_atom": 0, "magnetic_order": "none"}, "notes_on_the_results": {"notes": ["The valence band comes within 0.02 eV of its top at Γ too.", "Holes, whose edge lies at the zone-boundary point k = (0.5, 0, 0): 1.67 mₑ along c, 4.52 along b and 52 normal to the bc plane, with a harmonic mean of 3.58. Their band comes within 0.02 eV of that edge at Γ, where the gap counts as direct. Their density-of-states mass, with all bands and valleys, is 4.09 mₑ. At the edge's own wavevector, the next band lies 0.11 eV lower. Among the states within 0.1 eV of the edge, that vertical distance falls to zero."]}, "run_times": {"this_property": ["r²SCAN+rVV10 single point with band energies, 6 runs (36 atoms, 12 k-points): from 20 s (bands at 22 k-points) to 1.9 min (bands at 320 k-points) on 16 vCPUs (AMD EPYC), summing to 6.8 min.", "BoltzTraP2, band interpolation and Boltzmann transport (36 atoms, 15 bands, 440 irreducible k-points): 15 s on 4 vCPUs (AMD EPYC).", "Together these used 1.8 vCPU-hours."]}}